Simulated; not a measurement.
{"formula": "La2Ti3VO10", "space_group": "C222", "property": "relaxed structure and formation energy", "method": {"name": "r²SCAN+U (U = 1.4 eV on Ti and 1 eV on V)", "program": "dft", "known_error": "On oxides and halides with a U in our tests, it missed measured formation enthalpies by 0.03 eV per atom and volumes by 1% on average. Its competing phases and elements may have used any of our builds. Put on one zero, their energies agreed within 0.13 meV per atom in nine of ten, but about one magnetic run in fifty ended in another state."}, "notes": ["A learned potential took the relaxation's first steps, and DFT finished it. No distortion of lower symmetry was looked for, except any that an order of spins or orbitals brings, so the crystal may be unstable against one.", "The hull is built from a list of measured and predicted phases of these elements, in the same method. Most of those were relaxed by a learned potential and then loosely by DFT, which in a few left the potential's cell as it was.", "The energies of the metals with a U, and of O₂, F₂ and Cl₂, each have a shift that is fitted to measured formation enthalpies.", "The states at the Fermi level are averaged over about 0.1 eV.", "A label such as Ti1 counts that element's sites, in the structure's order.", "The formation energy is relative to double hcp La, Ti's fitted energy, V's fitted energy and O₂'s fitted energy.", "r²SCAN+U can choose the wrong magnetic order, or give one to a crystal that really has none.", "With a U, an order of the d orbitals can distort a crystal far more than it really does."], "caution": "Some of these results are doubtful; see the notes after them.", "values": {"formation_energy_eV_per_atom": -3.357, "energy_above_hull_meV_per_atom": 68, "band_gap_eV": 0.0, "states_at_fermi_level_per_eV_per_atom": 0.07, "unenhanced_sommerfeld_coefficient_mJ_per_K2_per_mol_of_atoms": 0.18, "density_g_per_cm3": 5.53, "volume_Å3_per_atom": 11.87, "magnetic_order": "ferromagnetic", "kind_of_order_is_decided_in_this_method": false, "net_moment_μB_per_formula_unit": 3.0, "dimensions_of_bonding": 3, "is_polar": false, "nearest_neighbours_Å": {"Ti–O": 1.82, "V–O": 1.95, "La–O": 2.42}, "neighbours": {"La": "12 O at 2.42 to 3.11 Å [LaO₁₂ cuboctahedron]", "Ti1 and Ti2": "6 O at 1.82 to 2.15 Å [TiO₆ octahedron, uneven bonds, angles 77 to 103°]", "V1": "6 O (4 at 2.03 and 2 at 2.14 Å) [VO₆ octahedron, angles 82 to 98°]", "V2": "6 O (4 at 1.95 and 2 at 2.31 Å) [VO₆ octahedron, uneven bonds, angles 81 to 99°]", "O1 and O6": "2 Ti at 1.94 to 2.00 Å, 1 V at 2.14 to 2.31 Å and 2 La at 2.63 to 2.73 Å", "O2 and O5": "2 Ti at 1.97 to 2.00 Å (162 to 166° apart) and 4 La (2 at 2.67 to 2.71 and 2 at 3.04 to 3.11 Å)", "O3 and O4": "2 Ti at 1.96 to 2.06 Å (151 to 161° apart) and 2 La at 2.42 to 2.55 Å", "O7": "2 Ti at 1.93 and 2.15 Å (164° apart) and 4 La at 2.49 to 3.09 Å", "O8": "1 Ti at 1.82 Å and 2 V at 1.95 and 2.03 Å"}, "shortest_distances_of_other_pairs_Å": {"Ti–V": 2.87, "La–Ti": 3.36, "Ti–Ti": 3.87, "La–La": 3.91, "V–V": 3.93}, "lowest_mixture_of_other_formulas": [{"formula": "La2Ti2O7", "space_group": "P2_1", "share_of_atoms": 0.688, "formation_energy_eV_per_atom": -3.661, "structure_is_from": "the Materials Project"}, {"formula": "TiVO3", "space_group": "R-3", "share_of_atoms": 0.312, "formation_energy_eV_per_atom": -2.905, "structure_is_from": "the Materials Project"}], "energy_above_that_mixture_meV_per_atom": 68}, "structure": {"cell": {"a": 5.569, "b": 24.585, "c": 5.551}, "sites": [["La", "8l", 0.2499, 0.1646, 0.7521], ["Ti", "4k", 0.25, 0.25, 0.2479], ["Ti", "8l", 0.243, 0.0858, 0.2506], ["V", "2a", 0, 0, 0], ["V", "2c", 0.5, 0, 0.5], ["O", "4g", 0, 0.0871, 0], ["O", "4g", 0, 0.2595, 0], ["O", "4g", 0, 0.3931, 0], ["O", "4h", 0, 0.099, 0.5], ["O", "4h", 0, 0.2624, 0.5], ["O", "4h", 0, 0.406, 0.5], ["O", "8l", 0.1965, 0.1726, 0.2391], ["O", "8l", 0.2431, 0.488, 0.2533]], "relaxed_in": "r²SCAN+U (U = 1.4 eV on Ti and 1 eV on V)", "before_relaxation": {"source": "a calculated one from the Alexandria database", "space_group": "I-4m2", "cell": {"a": 3.949, "c": 24.838}, "sites": [["La", "4e", 0, 0, 0.4153], ["Ti", "2a", 0, 0, 0], ["Ti", "4e", 0, 0, 0.1619], ["V", "2c", 0, 0.5, 0.25], ["O", "4e", 0, 0, 0.078], ["O", "4e", 0, 0, 0.237], ["O", "4f", 0, 0.5, 0.0025], ["O", "4f", 0, 0.5, 0.1597], ["O", "4f", 0, 0.5, 0.6446]]}}, "notes_on_the_results": {"notes": ["The crystal's relaxation began in space group I-4m2 with 16 atoms in the primitive cell, and didn't keep that symmetry.", "Through its 12 O, La shares faces with 5 La and 8 Ti, and corners with 8 La and 2 V. Through its 6 O, Ti1 shares faces with 8 La, and corners with 6 Ti (Ti–O–Ti 162 to 166°). Through its 6 O, Ti2 shares faces with 4 La, edges with 2 V, and corners with 5 Ti (Ti–O–Ti 151 to 178°). Through its 6 O, each V shares edges with 4 Ti, and corners with 4 La and 4 V (V–O–V 163°).", "No other structure of this formula was found to lie lower.", "The magnetic order is undecided, since an order that lay near or below parallel spins in rougher runs has no final run on this structure.", "Occupations of the d shells' natural orbitals, out of 1 for each spin, with U = 1.4 eV on Ti and 1 eV on V: Ti1, majority 0.37, 0.30, 0.26, 0.16 × 2 and minority 0.28, 0.26, 0.16, 0.15, 0.13; Ti2, majority 0.30, 0.29, 0.26, 0.20, 0.18 and minority 0.28, 0.26, 0.18, 0.15, 0.13; V1, majority 0.90, 0.89, 0.79, 0.21, 0.18 and minority 0.16, 0.15, 0.07, 0.06 × 2; V2, majority 0.97, 0.96, 0.30 × 2, 0.18 and minority 0.22, 0.15, 0.11, 0.07 × 2.", "The electrons with a U may settle in several states, and this is the lowest that a search found in this cell. The orbitals with a U have less symmetry than the starting structure, and the atoms were free to follow.", "The crystal comes out as a metal with its U, which suits insulators: a U favours moments, and an order of charges or orbitals that would open a gap can be missed."]}, "run_times": {"relaxation_and_ground_state": ["The learned potential PET-OMat, first guess at the structure, which DFT may not use (16 atoms): 13 s on 4 vCPUs (AMD EPYC).", "r²SCAN+U single point, 11 runs: from 14 s (16 atoms, 144 k-points, light settings) to 57 s (32 atoms, 24 k-points, spin-polarised, light settings) on 4 vCPUs (AMD EPYC), summing to 6.1 min.", "r²SCAN+U single point, 13 runs (spin-polarised): from 23 s (16 atoms, 576 k-points, light settings) to 7.3 min (64 atoms, 144 k-points, light settings) on 16 vCPUs (AMD EPYC), summing to 19 min.", "r²SCAN+U search for the lowest filling of the orbitals, 2 runs (spin-polarised, light settings): 49 s (32 atoms, 9 k-points) and 1.9 min (16 atoms, 25 k-points) on 4 vCPUs (AMD EPYC).", "r²SCAN+U relaxation, 7 runs: from 20 s (16 atoms, 200 k-points, 7 steps) to 4.4 min (32 atoms, 256 k-points, spin-polarised, 8 steps) on 16 vCPUs (AMD EPYC), summing to 12 min.", "r²SCAN+U single point (16 atoms, 128 k-points, spin-polarised, light settings): 72 s on 4 vCPUs (AMD EPYC).", "r²SCAN+U single point with band energies, 2 runs (32 atoms, 256 k-points, spin-polarised): 87 s (bands at 4 k-points) and 2.9 min (bands at 125 k-points) on 16 vCPUs (AMD EPYC).", "Together these used 10 vCPU-hours."]}}